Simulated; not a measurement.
{"formula": "TaFeRuIr", "space_group": "Pmmm", "property": "altermagnetism and spin splitting", "method": {"name": "r²SCAN", "program": "dft", "known_error": "Its classing of a given order agreed with a second analysis for all 137 antiferromagnets in our tests, so it is as sure as the calculated order and structure."}, "notes": ["The values leave out spin–orbit coupling.", "The remaining notes are on the crystal's structure and ground state.", "r²SCAN puts the magnetic metals Cr, Fe and Co too low in energy beside many of their compounds, so one that has been made can seem unstable, most of all where that element is among its competing phases.", "r²SCAN can give a metal moments that are too large, or that the real one lacks, and can choose the wrong order."], "values": {"is_altermagnet": false, "largest_spin_moment_within_a_sphere_μB": 2.97}, "structure": {"cell": {"a": 3.524, "b": 3.997, "c": 4.08}, "sites": [["Ta", "1a", 0, 0, 0], ["Fe", "1g", 0, 0.5, 0.5], ["Ru", "1f", 0.5, 0.5, 0], ["Ir", "1d", 0.5, 0, 0.5]], "relaxed_in": "r²SCAN", "starting_structure": "a calculated one from the Alexandria database"}, "ground_state": {"method": "r²SCAN", "program": "dft", "energy_above_hull_meV_per_atom": 70, "magnetic_order": "antiferromagnetic"}, "notes_on_the_results": {"notes": ["In the calculated order, spins are parallel out to 3.52 Å, and opposed in all of the Fe–Fe pairs at 4.00 Å and in all at 4.08 Å. The real crystal's pattern can be another.", "It isn't an altermagnet, since a translation takes one spin's atoms to the other's, which makes the two spins' bands the same at every k-point. None of the orders that were searched is one."]}}